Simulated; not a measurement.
{"formula": "Tl2LaBiSe4", "space_group": "P2/m", "property": "relaxed structure and formation energy", "method": {"name": "r²SCAN+rVV10", "program": "dft"}, "notes": ["A learned potential took the relaxation's first steps, and DFT finished it. No distortion of lower symmetry was looked for, except any that an order of spins or orbitals brings, so the crystal may be unstable against one.", "The values with spin–orbit coupling rest on a further run, with no atom moved. All the others leave it out. In our tests on four compounds of Pb, formation energies lay 0.12 eV per atom below measured enthalpies on average without the coupling, and 0.03 below with it.", "The hull is built from a list of measured and predicted phases of these elements, in the same method. Most of those were relaxed by a learned potential and then loosely by DFT, which in a few left the potential's cell as it was.", "Without spin–orbit coupling, which lowers free atoms of Tl, Pb, Bi and Po, the cohesive energy is too high.", "A label such as Tl1 counts that element's sites, in the structure's order.", "Our list of phases has no other structure of this formula, so none was compared.", "Its two gaps alone don't show whether spin–orbit coupling has inverted the bands.", "Without spin–orbit coupling, the gap in r²SCAN+rVV10 of a compound of Pb, Bi or Po can be far wider than the real one, as it is in PbTe and Bi₂Te₃.", "With spin–orbit coupling a gap in r²SCAN+rVV10 is usually too narrow, unless the bands are inverted, so it needn't be nearer the real one than the gap without."], "structure": {"cell": {"a": 7.473, "b": 4.319, "c": 7.995, "beta": 108.27}, "sites": [["Tl", "1a", 0, 0, 0], ["Tl", "1e", 0.5, 0.5, 0], ["La", "1f", 0, 0.5, 0.5], ["Bi", "1g", 0.5, 0, 0.5], ["Se", "2m", 0.2426, 0, 0.7166], ["Se", "2n", 0.2646, 0.5, 0.2834]], "relaxed_in": "r²SCAN+rVV10", "before_relaxation": {"source": "a calculated one from the Alexandria database", "space_group": "P2/m", "cell": {"a": 7.558, "b": 4.372, "c": 8.096, "beta": 108.28}, "sites": [["Tl", "1a", 0, 0, 0], ["Tl", "1e", 0.5, 0.5, 0], ["La", "1f", 0, 0.5, 0.5], ["Bi", "1g", 0.5, 0, 0.5], ["Se", "2m", 0.2404, 0, 0.7133], ["Se", "2n", 0.2647, 0.5, 0.286]]}}, "values": {"formation_energy_eV_per_atom": -1.067, "energy_above_hull_meV_per_atom": 8, "cohesive_energy_eV_per_atom": 3.85, "band_gap_eV": 0.77, "gap_is_direct": false, "least_direct_gap_eV": 1.26, "density_g_per_cm3": 7.27, "volume_Å3_per_atom": 30.63, "magnetic_order": "none", "formation_energy_with_spin_orbit_eV_per_atom": -0.995, "band_gap_with_spin_orbit_eV": 0.15, "least_direct_gap_with_spin_orbit_eV": 0.63, "dimensions_of_bonding": 3, "is_polar": false, "nearest_neighbours_Å": {"Bi–Se": 2.96, "La–Se": 3.0, "Tl–Se": 3.27}, "neighbours": {"Tl1": "6 Se (4 at 3.30 and 2 at 3.32 Å) [TlSe₆ octahedron, angles 82 to 98°]", "Tl2": "6 Se (2 at 3.27 and 4 at 3.28 Å) [TlSe₆ octahedron, angles 81 to 99°]", "La": "6 Se (4 at 3.00 and 2 at 3.01 Å) [LaSe₆ octahedron, angles 87 to 93°]", "Bi": "6 Se (2 at 2.96 and 4 at 2.97 Å) [BiSe₆ octahedron, angles 87 to 93°]", "Se1": "1 Bi at 2.96 Å, 2 La at 3.00 Å and 3 Tl (2 at 3.28 and 1 at 3.32 Å)", "Se2": "2 Bi at 2.97 Å, 1 La at 3.01 Å and 3 Tl (1 at 3.27 and 2 at 3.30 Å)"}, "lowest_mixture_of_other_formulas": [{"formula": "TlBiSe2", "space_group": "R-3m", "share_of_atoms": 0.5, "formation_energy_eV_per_atom": -0.505, "structure_is_from": "the Materials Project"}, {"formula": "TlLaSe2", "space_group": "R-3m", "share_of_atoms": 0.5, "formation_energy_eV_per_atom": -1.645, "structure_is_by_analogy": true}], "energy_above_that_mixture_meV_per_atom": 8}, "notes_on_the_results": {"notes": ["Through its 6 Se, Tl1 shares edges with 6 Tl, 4 La and 2 Bi, and corners with 6 Bi. Through its 6 Se, Tl2 shares edges with 6 Tl, 2 La and 4 Bi, and corners with 6 La. Through its 6 Se, La shares edges with 6 Tl, 2 La and 4 Bi, and corners with 6 Tl. Through its 6 Se, Bi shares edges with 6 Tl, 4 La and 2 Bi, and corners with 6 Tl.", "The formation energy is relative to hcp Tl, double hcp La, rhombohedral Bi and trigonal Se.", "No moments survive from a start with parallel spins.", "The band gap is indirect, from the zone-boundary point k = (0, 0, 0.5) to Γ. The least direct gap lies at Γ. Here k is in the reciprocal axes of the conventional cell."], "on_the_method": {"known_error": "On compounds with a large volume per atom in our tests, it missed measured formation enthalpies by 0.06 eV per atom and volumes by 1.7% on average. Its competing phases and elements may have used any of our builds. Put on one zero, their energies agreed within 0.13 meV per atom in nine of ten, but about one magnetic run in fifty ended in another state."}}, "run_times": {"relaxation_and_ground_state": ["The learned potential PET-MAD, first guess at the structure, which DFT may not use (8 atoms): 12 s on 4 vCPUs (AMD EPYC).", "r²SCAN+rVV10 single point, 3 runs (8 atoms): from 6 s (54 k-points) to 11 s (192 k-points) on 4 vCPUs (AMD EPYC), summing to 26 s.", "r²SCAN+rVV10 relaxation, 2 runs (8 atoms): 7 s (80 k-points, 6 steps) and 8 s (168 k-points, 4 steps) on 16 vCPUs (AMD EPYC).", "r²SCAN+rVV10 single point with band energies (8 atoms, 100 k-points, bands at 145 k-points): 17 s on 16 vCPUs (Intel Xeon).", "r²SCAN+rVV10 single point with band energies (8 atoms, 100 k-points, bands at 26 k-points): 9 s on 4 vCPUs (AMD EPYC).", "r²SCAN+rVV10+SOC single point with band energies, 2 runs (8 atoms, 54 k-points): 11 s (bands at 12 k-points) and 11 s (with a search for the band edges over many further k-points) on 16 vCPUs.", "Together these used 18 vCPU-minutes."]}}